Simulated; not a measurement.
{"formula": "Pb3MnBr8", "space_group": "C222", "property": "orbital make-up of the electronic states", "method": {"name": "r²SCAN+U+rVV10 (U = 1.7 eV on Mn), with Löwdin's projections of the states", "program": "our DFT code", "known_error": "In our tests on eleven compounds of Cr to Ni, VASP's U, which acts on other orbitals than our DFT code's, gave the d states 1 to 9 points more of the valence edge, in one made the lowest empty state another band's, and moved the d states' centre up by up to 0.4 eV and the anion's p down by up to 0.6 in the five where those were compared, while another choice of orbitals often changes a share by 10 to 60% of itself."}, "notes": ["Our DFT code projects the states on free atoms' orbitals, made orthogonal by Löwdin's method, and our own script averages over energy, so counts and shares are approximate.", "A shell's centre is the mean energy of the middle 80% of its filled states, over all its element's atoms, and its marks are the means around their 10% and 90% points. Its count includes its share of the bonds, so a formally empty shell has one too.", "Energies are from the valence-band top, and states are counted down to −12 eV, or −17 for Pb 6s, Pb 6p and Br 4p. A shell may have gaps between its marks, so its centre is a mean and needn't be a level. Weight in a distant band can pull a mark far out, and the centre too.", "The U lowers the filled states of the shell that it acts on and raises the empty ones, so these figures depend on its size.", "The shares of the highest filled and the lowest empty state are means over any states that are degenerate with them. Those within 0.3 eV can differ, since a flatter band nearby can outweigh that state.", "The rest of the states lies in shells that aren't named, such as most elements' outer s, or in no orbital, as between the atoms. Most metals' empty p shells aren't projected on, so their neighbours' counts and shares take in part of that weight.", "These states are calculated without spin–orbit coupling, which would split Br 4p and Pb 6p.", "The remaining notes are on the crystal's structure and ground state.", "In our tests on five chlorides and bromides, the gap in r²SCAN with a U was up to 1.5 eV too narrow.", "With spin–orbit coupling a gap in r²SCAN+U+rVV10 is usually too narrow, so it needn't be nearer the real one than the gap without.", "r²SCAN+U+rVV10 can choose the wrong magnetic order, or give one to a crystal that really has none."], "caution": "The crystal's structure or ground state is in some doubt; see the notes after the results.", "structure": {"cell": {"a": 8.373, "b": 11.845, "c": 8.491}, "sites": [["Pb", "2a", 0, 0, 0], ["Pb", "4k", 0.25, 0.25, 0.746], ["Mn", "2d", 0, 0, 0.5], ["Br", "4g", 0, 0.2565, 0], ["Br", "4h", 0, 0.2276, 0.5], ["Br", "8l", 0.2335, -0.004, 0.7253]], "relaxed_in": "r²SCAN+U+rVV10 (U = 1.7 eV on Mn)", "starting_structure": "a calculated one from the Alexandria database"}, "values": {"filled_shells": {"Pb 6s": {"electrons_per_atom": 2.0, "centre_eV": -6.82, "lower_mark_eV": -8.4, "upper_mark_eV": -0.9}, "Pb 6p": {"electrons_per_atom": 1.4, "centre_eV": null, "lower_mark_eV": null, "upper_mark_eV": -1.9}, "Mn 3d": {"electrons_per_atom": 5.2, "centre_eV": -3.54, "lower_mark_eV": -4.2, "upper_mark_eV": -1.4}, "Br 4p": {"electrons_per_atom": 5.4, "centre_eV": -2.1, "lower_mark_eV": -3.8, "upper_mark_eV": -0.9}}, "shares_within_0.3_eV_of_the_valence_band_top_percent": {"Br 4p": 71, "Pb 6s": 24, "Pb 6p": 2, "Mn 3d": 2, "the rest": 1}, "shares_within_0.3_eV_of_the_conduction_band_bottom_percent": {"Pb 6p": 81, "Br 4p": 6, "the rest": 12}, "shares_of_the_highest_filled_state_percent": {"Br 4p": 73, "Pb 6s": 26, "Mn 3d": 1}, "shares_of_the_lowest_empty_state_percent": {"Pb 6p": 84, "Br 4p": 4, "the rest": 12}, "other_spins_edge_below_the_valence_band_top_eV": 0.07, "other_spins_edge_above_the_conduction_band_bottom_eV": 0.0, "top_and_bottom_have_opposite_spins": false}, "ground_state": {"method": "r²SCAN+U+rVV10", "program": "our DFT code", "energy_above_hull_meV_per_atom": 60, "magnetic_order": "ferromagnetic", "kind_of_order_is_decided_in_this_method": false}, "notes_on_the_results": {"notes": ["Part of Pb 6p lies far down, among the s bands, which pull its lower mark down to −14.4 eV, and can pull its centre too, which comes out at −4.32 eV, so neither is given as a value.", "The remaining notes are on the crystal's structure and ground state.", "The magnetic order is undecided, since the lowest states are too close to rank with confidence. The spins lie 7.3 Å or more apart and hardly couple, so they would be paramagnetic at all but the lowest temperatures."]}, "run_times": {"this_property": ["Our DFT code, r²SCAN+U+rVV10 single point with density of states (12 atoms, 48 k-points, 448-point k-mesh for the density of states, spin-polarised): 2.6 min on 16 vCPUs (Intel Xeon)."]}}